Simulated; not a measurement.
{"formula": "KLuW2O8", "space_group": "C2/c", "property": "dielectric response", "method": {"name": "r²SCAN perturbation theory, at 0 K", "program": "dft", "known_error": "In our tests against measurements, in r²SCAN, electronic permittivities under 5, in transition metals' compounds, were typically 10% off (4 crystals), and static ones under 20 were 4% off (85, mostly measured at room temperature)."}, "notes": ["The indices and the reflectance, at normal incidence, hold well below the gap and above the vibrations, and the polarisability is by Clausius and Mossotti's relation. A single permittivity is a mean over directions, and the single index and the reflectance follow from the mean electronic permittivity. The principal indices are listed lowest first, and the birefringence is their spread.", "Tensors have x along a and y in the plane of a and b, and a Born tensor is that of the atom at its site's listed position, with a row for each direction of the field. An element's sites are numbered in the structure's order.", "The listed frequencies are harmonic, at Γ and transverse, with each degenerate set given once. Stability away from Γ wasn't calculated.", "The values leave out spin–orbit coupling.", "The remaining notes are on the crystal's structure and ground state.", "In a wide-gap oxide of Ti, V, Nb, Ta, Mo or W, the gap in r²SCAN is typically 0 to 15% below the measured edge of absorption, by our tests."], "caution": "The crystal's structure or ground state is in some doubt; see the notes after the results.", "values": {"static_permittivity": 13.0, "electronic_permittivity": 4.14, "ionic_permittivity": 8.83, "refractive_index": 2.03, "principal_refractive_indices": [1.99, 2.038, 2.074], "birefringence": 0.084, "reflectance_below_the_gap": 0.116, "electronic_polarisability_Å3_per_formula_unit": 18.8, "static_permittivity_tensor": [[15.0, 0, -1.0], [0, 11.6, 0], [-1.0, 0, 12.3]], "electronic_permittivity_tensor": [[4.23, 0, -0.08], [0, 3.96, 0], [-0.08, 0, 4.23]], "born_charges_e": [{"site": "K", "mean": 1.25, "tensor": [[1.14, 0, 0.09], [0, 1.41, 0], [0.09, 0, 1.19]]}, {"site": "Lu", "mean": 4.64, "tensor": [[4.39, 0, -0.22], [0, 5.32, 0], [-0.08, 0, 4.2]]}, {"site": "W", "mean": 5.8, "tensor": [[6.3, 0.29, -0.31], [-0.51, 4.93, 0.53], [-0.34, 0.16, 6.17]]}, {"site": "O1", "mean": -2.4, "tensor": [[-1.95, 0.31, -0.73], [0.41, -2.35, -0.73], [-0.57, -0.73, -2.9]]}, {"site": "O2", "mean": -2.14, "tensor": [[-3.41, 1.54, -0.34], [1.45, -1.83, 0.23], [-0.36, 0.35, -1.19]]}, {"site": "O3", "mean": -2.05, "tensor": [[-2.4, -0.51, 1.64], [-0.24, -1.13, 0.25], [1.5, 0.53, -2.63]]}, {"site": "O4", "mean": -2.15, "tensor": [[-1.31, 0.33, -0.21], [0.05, -2.98, 1.18], [-0.24, 1.4, -2.15]]}], "infrared_active_frequencies_cm-1": [101, 109, 111, 114, 120, 143, 156, 162, 180, 187, 196, 236, 265, 285, 299, 304, 327, 351, 368, 372, 397, 427, 436, 440, 462, 599, 617, 728, 773, 776, 837, 882, 927], "permittivity_that_each_adds": [0.18, 0.63, 0.0, 0.55, 0.02, 0.76, 1.07, 0.21, 0.26, 0.31, 0.21, 0.0, 1.38, 0.09, 0.01, 0.05, 0.05, 0.23, 0.57, 0.0, 0.0, 0.21, 0.0, 0.0, 0.37, 0.57, 0.23, 0.32, 0.12, 0.22, 0.07, 0.08, 0.02], "other_optical_frequencies_cm-1": [62, 88, 97, 103, 112, 129, 129, 146, 157, 169, 171, 207, 220, 223, 236, 260, 283, 290, 300, 318, 344, 348, 380, 407, 420, 453, 526, 529, 673, 678, 751, 759, 778, 808, 912, 941], "highest_polar_longitudinal_frequency_cm-1": 944}, "measured": ["Measured: refractive index 2.03 (monoclinic I2/c, at 1000 nm, middle principal value)."], "structure": {"cell": {"a": 10.631, "b": 10.242, "c": 7.49, "beta": 130.85}, "sites": [["K", "4e", 0, 0.201, 0.25], ["Lu", "4e", 0, 0.773, 0.25], ["W", "8f", 0.1978, 0.4994, 0.2353], ["O", "8f", 0.0219, 0.3903, 0.967], ["O", "8f", 0.1258, 0.0849, 0.6893], ["O", "8f", 0.1919, 0.4238, 0.4447], ["O", "8f", 0.2202, 0.1573, 0.1209]], "relaxed_in": "r²SCAN", "starting_structure": "a measured one from the Crystallography Open Database"}, "ground_state": {"method": "r²SCAN", "program": "dft", "energy_above_hull_meV_per_atom": 0, "magnetic_order": "none"}, "notes_on_the_results": {"notes": ["Of the 8.83 that the ions add to the mean permittivity, 1.38 comes from the vibration at 265 cm⁻¹ (kinetic energy 86% O and 13% W), 1.07 from that at 156 cm⁻¹ (48% K, 23% W, 16% Lu and 13% O) and 0.76 from that at 143 cm⁻¹ (70% K, 13% W and 11% Lu). The lowest vibration that adds 0.1 or more is at 101 cm⁻¹ (50% W, 37% Lu and 11% O), and adds 0.18. The polar vibrations' mean frequency, weighted by what each adds and taken over inverse squares, is 184 cm⁻¹.", "The lowest optical vibration's kinetic energy is 57% Lu and 35% W, and the highest one's 97% O.", "The structure's symmetry forbids piezoelectricity.", "The remaining notes are on the crystal's structure and ground state.", "Learned potentials relaxed some other structures of this formula and put them higher, and DFT didn't calculate them, so one may still be lower."]}, "run_times": {"this_property": ["r²SCAN DFPT Γ-point phonons, permittivity and Born charges with their ground state (24 atoms, 3×3×3 k-mesh, further k-points of its own for the field's response): 40 s on 16 vCPUs (AMD EPYC)."]}}